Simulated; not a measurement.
{"formula": "YScSbTe", "space_group": "R3m", "property": "magnetic moments under pressure", "method": {"name": "r²SCAN+rVV10, from cells of slightly less and more volume with the shape and atoms relaxed, at 0 K", "program": "dft", "known_error": "In our tests of r²SCAN on three strongly magnetic metals, the net moment's fall with pressure was within 12% of the measured one in two of them, but three times too small in YFe₂, and in 29 crystals whose d ln m/d ln V was 1 or more, another meta-GGA found no magnetic order in half, and typically differed by a factor of two in the rest."}, "notes": ["The values leave out spin–orbit coupling."], "caution": "The crystal's structure or ground state is in some doubt; see the notes after the results.", "structure": {"cell": {"a": 4.164, "c": 21.929}, "sites": [["Y", "3a", 0, 0, 0], ["Sc", "3a", 0, 0, 0.1771], ["Sb", "3a", 0, 0, 0.5811], ["Te", "3a", 0, 0, 0.7605]], "relaxed_in": "r²SCAN+rVV10", "starting_structure": "a calculated one from the Alexandria database"}, "values": {"log_moment_slope_with_log_volume": 1.46, "hydrostatic_bulk_modulus_GPa": 66.5}, "ground_state": {"method": "r²SCAN+rVV10", "program": "dft", "energy_above_hull_meV_per_atom": 69, "magnetic_order": "ferromagnetic", "kind_of_order_is_decided_in_this_method": false}, "notes_on_the_results": {"notes": ["With 2% less and more volume (steps of 0.02 in ln V), and the shape and atoms relaxed, in the same magnetic order, the pressure changes by +1.38 and −1.27 GPa, which is a bulk modulus of 66.5 GPa. Each 1% of volume changes a by 0.37% and c by 0.26%.", "The integral of the spin density's size, which is 0.15 μB per atom, changes by −2.95% when squeezed and by +2.89% when stretched, so d ln m/d ln V is 1.46. The net moment changes by −0.016 and +0.016 μB per formula unit.", "The remaining notes are on the crystal's structure and ground state.", "The magnetic order is undecided, since the lowest states are too close to rank with confidence. DFT often gives a metal weak moments that the real one lacks, so this one's may not be real."]}, "run_times": {"this_property": ["r²SCAN+rVV10 relaxation in a fixed cell, 5 runs (4 atoms, 2,048 k-points, spin-polarised): from 26 s (2 steps) to 2.1 min (4 steps) on 16 vCPUs, summing to 4.4 min."]}}